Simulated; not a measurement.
{"formula": "Na2TcI8", "space_group": "C2/m", "property": "one free layer's structure and bands, and the energy to peel it off the crystal", "method": {"name": "r²SCAN+rVV10, with HSE06 for the gap that is marked so", "program": "dft", "known_error": "Layers with moments or a Hubbard U are all but untested against measurement, and in our tests of r²SCAN+rVV10 on others its exfoliation energies lay within the wide scatter of measurements for three crystals and 35% under the one measurement for a fourth, the gaps of 11 monolayers were on average a fifth narrower than tunnelling spectra give on a substrate (which itself narrows them), and the ionisation energies of three dichalcogenides were within 0.15 eV of the usual values on a substrate, so that with the narrow gaps their affinities came out 0.4 to 0.6 eV too large, while wide-gap BN's ionisation energy was 1.5 eV too small. Those tests were all without HSE06."}, "notes": ["The gap is called direct or indirect in the zone of the layer's magnetic cell.", "Here k is in the reciprocal vectors of the layer's cell.", "The layer's other figures leave out spin–orbit coupling.", "The free layer keeps the order of spins that it has within the crystal, and no other was tried.", "The shortest contact between the crystal's layers is I–I.", "The layer was relaxed with about 14 Å of vacuum between its images, keeping its symmetry, and wasn't tested for distortions or unstable vibrations. Its cell is converged to about 0.3% by its stress, with any steps made between relaxations in fixed cells.", "The space group and the ground state are the bulk crystal's, as are the sizes of the errors in the later notes, though their warnings about the method hold for the layer too.", "The remaining notes are on the crystal's structure and ground state.", "Without a U, the gap in r²SCAN+rVV10 of a compound with moments on an open d shell can be several times too narrow.", "r²SCAN+rVV10 can choose the wrong magnetic order, or give one to a crystal that really has none."], "caution": "Some of these results are doubtful; see the notes after them.", "structure": {"free_layer": {"layer_group_in_its_standard_setting": "p112/m", "cell": {"a": 10.425, "b": 15.388, "gamma": 93.79}, "columns": ["element", "x", "y", "height_Å", "moment_within_its_sphere_μB"], "atoms": [["Na", 0.1688, 0.2734, 0.0, 0.0], ["Na", 0.1688, 0.7734, 0.0, 0.0], ["Na", 0.8312, 0.2266, 0.0, 0.0], ["Na", 0.8312, 0.7266, 0.0, 0.0], ["Tc", 0.0, 0.0, 0.0, 2.35], ["Tc", 0.0, 0.5, 0.0, -2.35], ["I", 0.0348, 0.1247, -1.937, 0.02], ["I", 0.0348, 0.6247, -1.937, -0.02], ["I", 0.9652, 0.3753, -1.937, -0.02], ["I", 0.9652, 0.8753, -1.937, 0.02], ["I", 0.2603, 0.4772, 0.0, 0.0], ["I", 0.2603, 0.9771, 0.0, 0.0], ["I", 0.4238, 0.171, 0.0, -0.01], ["I", 0.4238, 0.671, 0.0, 0.01], ["I", 0.5762, 0.329, 0.0, 0.01], ["I", 0.5762, 0.829, 0.0, -0.01], ["I", 0.7397, 0.0229, 0.0, 0.0], ["I", 0.7397, 0.5229, 0.0, 0.0], ["I", 0.0348, 0.1247, 1.937, 0.02], ["I", 0.0348, 0.6247, 1.937, -0.02], ["I", 0.9652, 0.3753, 1.937, -0.02], ["I", 0.9652, 0.8753, 1.937, 0.02]], "relaxed_in": "r²SCAN+rVV10"}, "bulk_crystal": {"cell": {"a": 12.406, "b": 11.871, "c": 7.732, "beta": 124.87}, "sites": [["Na", "4i", 0.1699, 0, 0.6197], ["Tc", "2a", 0, 0, 0], ["I", "4i", 0.2662, 0, 0.3112], ["I", "4i", 0.4236, 0, 0.0806], ["I", "8j", 0.0342, 0.1632, 0.7854]], "relaxed_in": "r²SCAN+rVV10", "starting_structure": "a calculated one from the Alexandria database"}}, "values": {"exfoliation_energy_meV_per_Å2": 8.0, "exfoliation_energy_meV_per_atom": 57, "exfoliation_energy_from_a_better_stacking_meV_per_Å2": 11.1, "layer_band_gap_eV": 1.28, "layer_gap_is_direct": null, "layer_least_direct_gap_eV": 1.28, "layer_least_direct_gap_at": "k = (0.5, 0)", "layer_band_gap_hse06_eV": 1.93, "layer_band_gap_with_spin_orbit_eV": 1.18, "layer_ionisation_energy_eV": 6.36, "layer_electron_affinity_eV": 5.08, "layer_magnetic_order": "antiferromagnetic", "layer_thickness_between_outermost_nuclei_Å": 3.87, "layer_strain_when_freed_percent": {"least": -0.5, "greatest": 2.2}, "layer_spacing_in_the_crystal_Å": 5.94, "shortest_contact_between_layers_Å": 4.09}, "ground_state": {"method": "r²SCAN+rVV10", "program": "dft", "energy_above_hull_meV_per_atom": 82, "magnetic_order": "antiferromagnetic"}, "notes_on_the_results": {"notes": ["By an estimate from runs of rigid layers, the crystal would gain 3.1 meV/Å² by sliding its layers to another stacking.", "The layer's gap comes out indirect, with its valence top at Γ and its conduction bottom at k = (0.5, 0), but by under 0.1 eV, too little for the method to settle.", "In HSE06, by the DFT code, at the same positions and without spin–orbit coupling, the layer's gap is 1.93 eV. The crystal's gap in HSE06 is 1.61 eV.", "In the DFT code's r²SCAN+rVV10, the layer's gap is 1.18 eV with spin–orbit coupling and 1.28 eV without. The edges weren't searched for, so the gap with it may be narrower. The run with the coupling was started with the spins along the layer's normal.", "The cell given is the layer's magnetic one, with 2 times the area of its chemical cell."]}, "run_times": {"this_property": ["r²SCAN+rVV10 single point, 73 runs (22 atoms, spin-polarised): from 19 s to 2.0 min (both of those: 42 k-points) on 16 vCPUs, summing to 58 min.", "r²SCAN+rVV10 relaxation in a fixed cell, 6 runs (22 atoms, 6 k-points, spin-polarised, cell with vacuum): from 27 s (6 steps) to 69 s (7 steps) on 16 vCPUs, summing to 4.9 min.", "r²SCAN+rVV10 single point with band energies, 5 runs (22 atoms, spin-polarised, cell with vacuum): from 34 s (4 k-points, bands at 11 k-points) to 2.5 min (6 k-points, bands at 20 k-points) on 16 vCPUs, summing to 9.8 min.", "HSE06 single point with band energies, 2 runs (22 atoms, spin-polarised): 38 s (2 k-points, bands at 1 k-point, cell with vacuum) and 1.9 min (6 k-points, bands at 4 k-points) on 32 vCPUs (Intel Xeon).", "r²SCAN+rVV10+SOC single point with band energies (22 atoms, 4 k-points, bands at 11 k-points, cell with vacuum): 98 s on 16 vCPUs (AMD EPYC).", "Together these used 21 vCPU-hours."]}}